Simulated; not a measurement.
{"title": "an adsorbed WO₂Cl taking Cl from the terrace, and leaving as WO₂Cl₂, on W(110) with 6 Cl on the cell's terrace", "sort": "a metal adatom's uptake of a ligand, and its desorption", "process": "chemical etching, by neutral molecules or atoms in a vacuum, with no ions, light or solvent", "equation": "*WO₂Cl + *Cl → WO₂Cl₂(g)", "notation": "A star marks an atom or group that is bound to the metal, and (g) one molecule in the gas. The adatom is written with every ligand that touches it, whether or not that also touches the terrace.", "surface": "W(110), with one W adatom as *WO₂Cl, and 6 further Cl on the terrace in each cell (5.3 per nm²). A learned potential relaxed 240 arrangements, and DFT 3 of the lowest that have just those ligands on the adatom, a further Cl near it and a whole terrace. The lowest that kept those ligands and the terrace in DFT began the search for paths. But the energies count from a form that r²SCAN+rVV10 puts about 0.11 eV lower. It came from a later check, which compared the minima that DFT had already met with any new ones that a learned potential proposed and DFT relaxed, with the further Cl at any distance. Another may be lower still.", "series": [{"series": "A metal's adatom takes a ligand from the terrace and desorbs (the element that it takes: Cl; the atoms of that element that it already has: 1; its other ligands, which are O atoms: 2; the atoms of that element on the cell's terrace: 6)", "what_changes": "the metal and its face", "here": "W on W(110)"}, {"series": "A metal's adatom takes a ligand from the terrace and desorbs (the metal and its face: W on W(110); the element that it takes: Cl; its other ligands, which are O atoms: 2; the atoms of that element on the cell's terrace: 6)", "what_changes": "the atoms of that element that it already has", "here": 1}, {"series": "A metal's adatom takes a ligand from the terrace and desorbs (the metal and its face: W on W(110); the element that it takes: Cl; the atoms of that element that it already has: 1; the atoms of that element on the cell's terrace: 6)", "what_changes": "its other ligands, which are O atoms", "here": 2}, {"series": "A metal's adatom takes a ligand from the terrace and desorbs (the metal and its face: W on W(110); the element that it takes: Cl; the atoms of that element that it already has: 1; its other ligands, which are O atoms: 2)", "what_changes": "the atoms of that element on the cell's terrace", "here": 6}], "method": {"slab": "The slab was cut from the bulk crystal, with 4 atomic layers. The lowest 2 are held at the bulk's places. For this record DFT relaxed all but the 32 held atoms of the slab's 74 (W₆₅O₂Cl₇), in a periodic cell of 10.95 by 10.95 Å at 109° (1.13 nm²) that is 22.5 Å high.", "dft": "Plane-wave PAW DFT, with a cutoff of 540 eV (around which the plane waves fade out), a 3×3 mesh of k-points centred on Γ, Gaussian smearing of 0.2 eV and a dipole correction. Each gas is one molecule in a box, at the same cutoff. Structures were converged on r²SCAN+rVV10's own forces, to 0.03 eV/Å unless a doubt says otherwise, by our optimiser, in which a learned potential only chooses the next point. Each energy is then a single point with a search for lower electronic states, magnetic ones included. The values in rev-vdW-DF2 and RPBE are such single points on r²SCAN+rVV10's structures, and not those methods' own minima or saddles. RPBE has no dispersion term, so can put a state that dispersion binds, as it does a large adsorbed molecule, far too high.", "search": "Paths were searched with the potential PET-MAD (PET-MAD-S 1.6, learned from r²SCAN without spin), with D3(BJ) added. From 8 choices of reacting atoms it relaxed 406 poses with the bonds half made, tried to climb from 55 of them to saddles, and drove the bonds from 40 other starts, and found 64 paths, repeats included. The choices were of these sorts: with Cl pulled along the terrace; with Cl pulled off the terrace. 4 of the lowest paths were then tried in DFT. Each saddle has a negative curvature in DFT, and was followed down on both sides. A lower path, or another reaction altogether, may exist. Beside those counts, a second search from 64 new starts, with another learned potential, offered DFT two further paths. DFT's choice at that stage came from it. A further search with the first potential set a terrace's Cl down all around the group, and pulled it in from 6 places where it came to rest. That gave no path, or none that looked clearly better, for DFT to follow. The path from those searches leaves out a move of over 1 Å on the terrace. So a learned potential tried 251 hops, turns and uptakes, in search of a whole route, with any minima that the terrace's symmetry or an exchange of like atoms relates taken as one. DFT sized 1 route, by a few steps of relaxation at new minima, and across the proposed modes of new saddles. The record gives the best that DFT then followed, with each saddle converged and followed down on both sides. Not every saddle's vibrations were calculated, and at those without, only a few directions were tested for a second negative curvature.", "zero_point_terms": "They are harmonic, from the vibrations of 9 atoms at and around the reacting bonds, with all the others held.", "warnings": "The optimiser's points go through the program's interface for dynamics, which can warn of a trajectory's energy whenever the search jumps to an unrelated structure. A real change of electronic state at a given structure shows against its single point, and is then listed as a doubt."}, "known_errors": ["This sort of step hasn't been checked against measurements. In a related check of 14 measured bonds of H, O, Cl and I atoms to metals, r²SCAN+rVV10 overbound by a mean 12% (28% in the four with a halogen), where RPBE erred by 5%.", "In 25 such steps whose site and path were searched again, from other seeds and harder, the barrier moved by a mean 0.09 eV (16%). It fell by 0.1 to 0.2 eV in four, and rose by 0.1 to 0.5 eV in six. ", "Energies are electronic ones, extrapolated to no smearing, with no zero-point, thermal or entropy terms and no spin–orbit coupling. They hold for this slab and coverage, and the slab's size wasn't varied for this case.", "The adatom stands for one that a step edge, an ion or earlier etching has supplied, and the cost of making it isn't included. Real metals often etch through a thicker reacted layer, or as dimers and trimers, which weren't calculated."], "reacting_bonds": {"mechanism_searched": "The adatom binds one more Cl, which may also stay bound to the terrace. The path ends at the adsorbed WO₂Cl₂, if that has a minimum, and the desorption is then given only as an energy.", "bonds_to_form": ["W65–Cl72"], "bonds_free_to_break_or_stay": ["W51–Cl72", "W52–Cl72"]}, "outcome": "Two saddles were found on the path. The step's largest rise is from the surface before the step to the products apart. At the path's end the new ligand is on 1 terrace atom.", "values": [{"quantity": "barrier", "definition": "The energy of saddle 2 less that of the surface before the step. It's the path's largest rise from a minimum to a later saddle.", "eV": {"r²SCAN+rVV10": 0.3, "rev-vdW-DF2": 0.27, "RPBE": 0.17}, "agreement": "The slab's 2 methods with dispersion span 0.03 eV, or 10% of r²SCAN+rVV10's value.", "zero_point_term_to_add_eV": {"r²SCAN+rVV10": -0.02}}, {"quantity": "reverse barrier", "definition": "The energy of saddle 2 less that of the path's end. It's the largest such rise on the way back from the path's end, from a minimum that has the new bond, and before any clearly lower one that lacks it.", "eV": {"r²SCAN+rVV10": 0.13, "rev-vdW-DF2": 0.12, "RPBE": 0.09}, "agreement": "The slab's 2 methods with dispersion span 0.01 eV, or 8% of r²SCAN+rVV10's value.", "zero_point_term_to_add_eV": {"r²SCAN+rVV10": -0.01}}, {"quantity": "largest rise", "definition": "Each method's own largest rise from one state to a later one, between the reactants and the products, among the states that it calculated. In r²SCAN+rVV10 it's from the surface before the step to the products apart.", "eV": {"r²SCAN+rVV10": 4.66, "rev-vdW-DF2": 4.13, "RPBE": 2.21}, "agreement": "The slab's 2 methods with dispersion span 0.53 eV, or 11% of r²SCAN+rVV10's value.", "zero_point_term_to_add_eV": {"r²SCAN+rVV10": -0.03}}, {"quantity": "reaction energy", "definition": "The energy of the products apart less that of the surface before the step. It's negative where the step releases energy. The surface after is the lowest of 3 relaxed forms.", "eV": {"r²SCAN+rVV10": 4.66, "rev-vdW-DF2": 4.13, "RPBE": 2.21}, "agreement": "The slab's 2 methods with dispersion agree on the sign, and span 0.53 eV, or 11% of r²SCAN+rVV10's value. RPBE, without dispersion, has the same sign as r²SCAN+rVV10.", "zero_point_term_to_add_eV": {"r²SCAN+rVV10": -0.03}}, {"quantity": "reaction energy before anything leaves", "definition": "The energy of the path's end less that of the surface before the step. The path's end may not be the adsorbed product's lowest form.", "eV": {"r²SCAN+rVV10": 0.17, "rev-vdW-DF2": 0.14, "RPBE": 0.08}, "agreement": "The slab's 2 methods with dispersion agree on the sign, and span 0.03 eV, or 18% of r²SCAN+rVV10's value. RPBE, without dispersion, has the same sign as r²SCAN+rVV10.", "zero_point_term_to_add_eV": {"r²SCAN+rVV10": -0.01}}, {"quantity": "desorption energy of what leaves", "definition": "The energy of the products apart less that of the path's end. It includes the surface's relaxation afterwards, and no barrier to it was searched for. The path's end may not be the adsorbed product's lowest form.", "eV": {"r²SCAN+rVV10": 4.49, "rev-vdW-DF2": 3.98, "RPBE": 2.13}, "agreement": "The slab's 2 methods with dispersion agree on the sign, and span 0.51 eV, or 11% of r²SCAN+rVV10's value. RPBE, without dispersion, has the same sign as r²SCAN+rVV10.", "zero_point_term_to_add_eV": {"r²SCAN+rVV10": -0.03}}, {"quantity": "reaction energy to the lowest adsorbed product found", "definition": "The energy of the lowest adsorbed product of a separate search, to which no path is given, less that of the surface before the step. In it the adatom is on 3 terrace atoms, and has O at 1.86 Å (on 1 terrace atom), O at 1.89 Å (on 1 terrace atom), Cl at 2.30 Å (clear of the terrace) and Cl at 2.57 Å (on 1 terrace atom).", "eV": {"r²SCAN+rVV10": -0.07, "rev-vdW-DF2": -0.12, "RPBE": -0.16}, "agreement": "The slab's 2 methods with dispersion agree on the sign, and span 0.05 eV. RPBE, without dispersion, has the same sign as r²SCAN+rVV10."}, {"quantity": "desorption energy from the lowest adsorbed product found", "definition": "The energy of the products apart less that of this adsorbed product. No barrier to it was searched for.", "eV": {"r²SCAN+rVV10": 4.73, "rev-vdW-DF2": 4.24, "RPBE": 2.37}, "agreement": "The slab's 2 methods with dispersion agree on the sign, and span 0.49 eV, or 10% of r²SCAN+rVV10's value. RPBE, without dispersion, has the same sign as r²SCAN+rVV10."}], "rate_constants": {"about": "log₁₀ of rates in s⁻¹ over one saddle at one site, by harmonic transition-state theory. Each takes its method's energies, and r²SCAN+rVV10's quantum vibrations of the atoms that the zero-point terms cover, with those under 50 cm⁻¹ raised to that. The spread is that of the methods with dispersion. It isn't the whole error, since tunnelling, other paths, anharmonic motion and the other atoms' entropy are left out. None is given where a barrier is too low for the theory, or from a molecule that the method binds by under 3kT. They haven't been checked against measurements, and aren't rates of growth or etching.", "tables": [{"of": "From the surface before the step over saddle 2. The products lie above this saddle, so the whole step can be far slower.", "rates": [{"celsius": 25, "log10_per_second": {"r²SCAN+rVV10": 7.8, "rev-vdW-DF2": 8.4, "RPBE": 10.1}, "spread_in_decades": 0.6}, {"celsius": 250, "log10_per_second": {"r²SCAN+rVV10": 10.0, "rev-vdW-DF2": 10.3, "RPBE": 11.3}, "spread_in_decades": 0.3}, {"celsius": 600, "log10_per_second": {"r²SCAN+rVV10": 11.1, "rev-vdW-DF2": 11.3, "RPBE": 11.9}, "spread_in_decades": 0.2}]}, {"of": "Backwards from the path's end over saddle 2.", "rates": [{"celsius": 25, "log10_per_second": {"r²SCAN+rVV10": 10.6, "rev-vdW-DF2": 10.7, "RPBE": 11.3}, "spread_in_decades": 0.1}, {"celsius": 250, "log10_per_second": {"r²SCAN+rVV10": 11.6, "rev-vdW-DF2": 11.6, "RPBE": 12.0}, "spread_in_decades": 0.0}, {"celsius": 600, "log10_per_second": {"r²SCAN+rVV10": 12.1, "rev-vdW-DF2": 12.1, "RPBE": 12.3}, "spread_in_decades": 0.0}]}]}, "notes": ["In the surface after the step the other adsorbed Cl atoms are in the lowest arrangement that was relaxed for this record, so the energies to the gas include their rearranging."], "states": {"about": "All of these are r²SCAN+rVV10's, unless a key names another method. An atom's number is its place in the cell, and a bonded neighbour is any atom within about 1.3 times the sum of the covalent radii, which at a saddle can be a mere contact. Energies count from the surface before the step, with any arriving gas far away. An imaginary wavenumber is from DFT's curvature along a direction that the optimiser's model gave, so its size is a lower limit. Where a molecule has no bound empty level, its LUMO is a state of its box. A d band's centre is taken from 10 eV below the Fermi level to 5 eV above. The dipole is the whole cell's, and is positive where its positive end is on top.", "in_order": [{"state": "the surface before the step", "is": "a minimum", "energy_eV": 0.0, "lengths_Å": {"W65–Cl72": 3.79, "W51–Cl72": 2.46, "W52–Cl72": 2.55}, "bonded_neighbours_Å": {"W51": "Cl72 2.46, 10 W at 2.64 to 3.18", "W52": "Cl72 2.55, 11 W at 2.69 to 3.43", "W65": "O66 1.80, O67 1.84, Cl68 2.28, W49 2.61, W64 2.83, W61 2.83, W52 3.43", "Cl72": "W51 2.46, W52 2.55, W63 2.59"}, "bader_charges_e": {"W51": 0.27, "W52": 0.19, "W65": 1.6, "Cl72": -0.6}, "work_function_eV": 4.73, "d_band_centres_from_the_fermi_level_eV": {"W51": -0.5, "W52": -0.44, "W65": -0.49}, "dipole_e_Å": 0.22}, {"state": "the path's start", "is": "a minimum", "energy_eV": 0.0, "lengths_Å": {"W65–Cl72": 3.79, "W51–Cl72": 2.46, "W52–Cl72": 2.55}}, {"state": "saddle 1", "is": "a saddle", "energy_eV": 0.12, "lengths_Å": {"W65–Cl72": 3.67, "W51–Cl72": 2.49, "W52–Cl72": 2.49}, "angles_deg": {"W51–Cl72–W65": 127, "W52–Cl72–W65": 64}, "imaginary_wavenumber_per_cm": 55, "bonded_neighbours_Å": {"W51": "Cl72 2.49, Cl69 2.76, 10 W at 2.68 to 3.19", "W52": "Cl72 2.49, 11 W at 2.68 to 3.43", "W65": "O66 1.80, O67 1.84, Cl68 2.28, W49 2.60, W61 2.83, W64 2.84, W52 3.43", "Cl72": "W52 2.49, W51 2.49"}, "bader_charges_e": {"W51": 0.33, "W52": 0.25, "W65": 1.59, "Cl72": -0.6}, "work_function_eV": 4.75, "dipole_e_Å": 0.21, "other_bonds_since_the_reactants": "W63–Cl72 parted"}, {"state": "intermediate 1", "is": "a minimum", "energy_eV": 0.11, "lengths_Å": {"W65–Cl72": 3.69, "W51–Cl72": 2.53, "W52–Cl72": 2.48}, "other_bonds_since_the_reactants": "W63–Cl72 parted"}, {"state": "saddle 2", "is": "a saddle", "energy_eV": 0.3, "lengths_Å": {"W65–Cl72": 3.15, "W51–Cl72": 3.14, "W52–Cl72": 2.42}, "angles_deg": {"W51–Cl72–W65": 121, "W52–Cl72–W65": 72}, "imaginary_wavenumber_per_cm": 96, "bonded_neighbours_Å": {"W51": "Cl69 2.60, 10 W at 2.67 to 3.19", "W52": "Cl72 2.42, 11 W at 2.67 to 3.32", "W65": "O66 1.81, O67 1.86, Cl68 2.28, W49 2.60, W64 2.82, W61 2.84, W52 3.32", "Cl72": "W52 2.42"}, "bader_charges_e": {"W51": 0.23, "W52": 0.34, "W65": 1.6, "Cl72": -0.61}, "work_function_eV": 4.92, "dipole_e_Å": 0.1, "other_bonds_since_the_reactants": "W51–Cl69 formed, and W63–Cl72 parted"}, {"state": "the path's end", "is": "a minimum", "energy_eV": 0.17, "lengths_Å": {"W65–Cl72": 2.59, "W51–Cl72": 3.67, "W52–Cl72": 2.47}, "bonded_neighbours_Å": {"W51": "Cl69 2.57, 10 W at 2.67 to 3.16", "W52": "Cl72 2.47, 11 W at 2.68 to 3.23", "W65": "O66 1.86, O67 1.89, Cl68 2.30, Cl72 2.59, W49 2.58, W64 2.83, W61 2.85, W52 3.23", "Cl72": "W52 2.47, W65 2.59"}, "bader_charges_e": {"W51": 0.18, "W52": 0.33, "W65": 1.62, "Cl72": -0.61}, "work_function_eV": 5.01, "dipole_e_Å": 0.04, "other_bonds_since_the_reactants": "W51–Cl69 formed, and W63–Cl72 parted"}, {"state": "the surface after the step", "is": "a minimum", "bonded_neighbours_Å": {"W51": "Cl71 2.47, 10 W at 2.63 to 3.19", "W52": "Cl70 2.59, 10 W at 2.63 to 3.19"}, "bader_charges_e": {"W51": 0.18, "W52": 0.12}, "work_function_eV": 4.41, "dipole_e_Å": 0.43}, {"state": "the leaving gas", "is": "a molecule of WO₂Cl₂", "lengths_Å": {"W65–Cl72": 2.24}, "bonded_neighbours_Å": {"W65": "O66 1.70, O67 1.70, Cl72 2.24, Cl68 2.24", "Cl72": "W65 2.24"}, "bader_charges_e": {"W65": 2.65, "Cl72": -0.49}, "homo_lumo_gap_eV": {"r²SCAN+rVV10": 4.45}}]}, "structures": {"about": "Positions in Å of the reacting groups and the atoms that hold them, with the vacuum along +z. The minima and saddles are r²SCAN+rVV10's. The slab is periodic in its plane, so two bonded atoms may be printed a cell apart.", "the path's start": "W49 3.63 5.15 12.66; W51 5.51 0.05 12.63; W52 4.55 2.60 12.66; W61 0.88 5.15 12.70; W63 2.72 0.04 12.65; W64 1.78 2.57 12.73; W65 2.52 4.29 14.85; O66 0.96 5.19 14.77; O67 1.86 2.57 14.73; Cl68 3.95 4.86 16.52; Cl72 4.24 0.92 14.55", "saddle 1": "W49 3.64 5.15 12.65; W51 5.46 0.07 12.75; W52 4.55 2.59 12.65; W61 0.90 5.16 12.72; W63 2.69 0.03 12.59; W64 1.79 2.56 12.74; W65 2.54 4.29 14.85; O66 1.00 5.23 14.78; O67 1.89 2.58 14.73; Cl68 3.98 4.92 16.50; Cl72 4.65 1.29 14.77", "saddle 2": "W49 3.65 5.16 12.64; W51 5.43 0.07 12.67; W52 4.55 2.59 12.71; W61 0.93 5.16 12.75; W63 2.69 0.01 12.57; W64 1.81 2.53 12.74; W65 2.62 4.24 14.84; O66 1.07 5.18 14.80; O67 1.85 2.54 14.71; Cl68 3.89 5.18 16.49; Cl72 4.86 2.04 15.04", "the path's end": "W49 3.66 5.17 12.63; W51 5.42 0.05 12.63; W52 4.56 2.58 12.75; W61 0.94 5.16 12.80; W63 2.70 0.02 12.59; W64 1.80 2.53 12.74; W65 2.70 4.21 14.83; O66 1.09 5.13 14.78; O67 1.79 2.56 14.67; Cl68 3.71 5.50 16.45; Cl72 4.63 2.53 15.22"}, "run_times": ["search for an adatom's site with the learned potential PET-MAD and D3(BJ), 2 runs (74 atoms): 422 to 494 s each on 16 vCPUs (Intel Xeon).", "r²SCAN+rVV10 relaxation, with the learned potential PET-MAD choosing the steps, 13 runs (69 to 74 atoms): 112 to 414 s each on 16 vCPUs (AMD EPYC, AMD EPYC 9755, Intel Xeon).", "r²SCAN+rVV10 single point, with a search for lower electronic states, 19 runs (69 to 74 atoms): 470 to 1,423 s each on 16 vCPUs (AMD EPYC, AMD EPYC 9755, Intel Xeon, Intel Xeon 6975P-C).", "r²SCAN+rVV10 relaxations of a molecule in the DFT code, from several shapes and spins (5 atoms): 191 s on 8 vCPUs (AMD EPYC).", "starts for a second search with the learned potential PET-MAD and D3(BJ), 2 runs (74 atoms): 194 to 426 s each on 8 vCPUs (AMD EPYC).", "searches for saddles and their ends with a learned potential, and not DFT, 7 runs (74 atoms): 27 to 106 s each on one shared H100.", "single points on a second search's paths with the learned potential PET-MAD and D3(BJ), 2 runs (74 atoms): 52 to 78 s each on 4 vCPUs (Intel Xeon).", "search for the step's paths with the learned potential PET-MAD and D3(BJ), 2 runs (74 atoms): 1,051 to 1,783 s each on 16 vCPUs (AMD EPYC).", "r²SCAN+rVV10 search for saddles and their ends in the DFT code, with the learned potential PET-MAD choosing the steps, 2 runs (74 atoms): 2,388 to 3,258 s each on 16 vCPUs (AMD EPYC, Intel Xeon 6975P-C).", "relaxations with the learned potential PET-MAD and D3(BJ) (69 atoms): 231 s on 8 vCPUs (AMD EPYC).", "r²SCAN+rVV10 relaxation of a molecule in the DFT code, with the learned potential PET-MAD choosing the steps, 2 runs (5 atoms): 22 to 26 s each on 8 vCPUs (AMD EPYC).", "r²SCAN+rVV10 single point of a molecule in the DFT code, with a search for lower electronic states, 2 runs (5 atoms): 39 to 44 s each on 8 vCPUs (AMD EPYC, Intel Xeon).", "rev-vdW-DF2 single point of a molecule in the DFT code, with a search for lower electronic states (5 atoms): 28 s on 8 vCPUs (Intel Xeon).", "RPBE single point of a molecule in the DFT code, with a search for lower electronic states (5 atoms): 15 s on 8 vCPUs (Intel Xeon).", "rev-vdW-DF2 single point, with a search for lower electronic states, 2 runs (74 atoms): 253 to 527 s each on 16 vCPUs (AMD EPYC, AMD EPYC 9755).", "RPBE single point, with a search for lower electronic states, 2 runs (74 atoms): 333 to 551 s each on 16 vCPUs (AMD EPYC 9755, Intel Xeon).", "rev-vdW-DF2 single points on 3 structures in the DFT code, with a search for lower electronic states (74 atoms): 978 s on 16 vCPUs (AMD EPYC).", "RPBE single points on 3 structures in the DFT code, with a search for lower electronic states (74 atoms): 705 s on 16 vCPUs (AMD EPYC).", "r²SCAN+rVV10 force constants by finite differences in the DFT code, 7 runs (69 to 74 atoms): 612 to 3,650 s each on 16 vCPUs (AMD EPYC, AMD EPYC 9755).", "r²SCAN+rVV10 force constants by finite differences in the DFT code (5 atoms): 168 s on 8 vCPUs (Intel Xeon).", "search for paths from an adatom's other sides with the learned potential PET-MAD and D3(BJ) (74 atoms): 1,044 s on 16 vCPUs (AMD EPYC).", "relaxations with a learned potential, and not DFT (74 atoms): 1 s on one shared H100.", "r²SCAN+rVV10 rough relaxation of a proposed saddle across its mode in the DFT code, with the learned potential PET-MAD choosing the steps, 2 runs (74 atoms): 234 to 337 s each on 16 vCPUs (AMD EPYC 9755).", "r²SCAN+rVV10 rough relaxation of a proposed minimum in the DFT code, with the learned potential PET-MAD choosing the steps (74 atoms): 256 s on 16 vCPUs (AMD EPYC 9755).", "rev-vdW-DF2 single points on 4 structures in the DFT code, with a search for lower electronic states (74 atoms): 2,453 s on 16 vCPUs (AMD EPYC 9755).", "RPBE single points on 4 structures in the DFT code, with a search for lower electronic states (74 atoms): 1,554 s on 16 vCPUs (Intel Xeon 6975P-C)."]}